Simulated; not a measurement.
{"formula": "SrAg3In", "space_group": "Imma", "property": "optical response and colour of a metal", "method": {"name": "r²SCAN", "program": "dft", "known_error": "In our tests on 21 metals, its reflectance near 633 nm missed the measured one by 4 percentage points in the median, but by 19 to 28 in copper, TiN and AuAl₂, and in an earlier test by 38 in VN."}, "notes": ["The spectrum is that of independent particles, without local fields or spin–orbit coupling. The free electrons' damping isn't calculated, but taken as 0.1 eV. The transitions between bands are smeared by 0.1 eV, and their lifetimes, which would smooth peaks and dips, are left out.", "A reflectance is a flat surface's at normal incidence, and the colour is that of its mirror reflection in daylight. They and ε are means over polarisations. The film is free-standing and has that mean ε, and the sunlight is AM1.5G. The sphere is far smaller than the wavelength, and a value for a range is a mean over photon energy.", "r²SCAN puts the filled d bands of Ag too high, so any transitions from them begin too low, in a true metal by some tenths of an eV.", "The lowest plasmon is taken as the first energy at which ε₁ rises through zero with an ε₂ under 2, or under 5 if that zero is sharp. The strongest peak of energy loss can lie far higher."], "structure": {"cell": {"a": 6.328, "b": 12.522, "c": 6.122}, "sites": [["Sr", "4a", 0, 0, 0], ["Ag", "4c", 0.25, 0.25, 0.25], ["Ag", "8h", 0, 0.108, 0.4979], ["In", "4d", 0.25, 0.25, 0.75]], "relaxed_in": "r²SCAN", "starting_structure": "a calculated one from the Alexandria database"}, "values": {"unscreened_plasma_energy_of_free_electrons_eV": 5.05, "least_unscreened_plasma_energy_over_polarisations_eV": 4.86, "polarisation_of_plasmon_and_onset": "none, as they are those of the mean ε", "lowest_plasmon_eV": 7.68, "interband_onset_eV": null, "reflectance_percent": {"450 nm": 66, "550 nm": 78, "633 nm": 78, "650 nm": 78}, "permittivity_at_633_nm": {"ε1": -15, "ε2": 9.2}, "interband_ε2": {"0.5 eV": 108, "0.75 eV": 63, "1 eV": 28, "1.25 eV": 21, "1.5 eV": 15, "2 eV": 8.4, "3 eV": 4.4, "5 eV": 3.6}, "plasmonic_quality_−ε1/ε2_at_633_nm": 1.6, "colour_CIELAB": {"L*": 90, "a*": -3, "b*": 9, "C*": 9}, "sunlight_absorbed_by_an_opaque_piece_percent": 22, "daylight_through_a_10_nm_film_percent": 42, "width_of_hyperbolic_range_eV": 0.0, "absorption_of_a_small_sphere_in_water_um2_per_um3": {"400 to 700 nm": 33, "700 to 1350 nm": 3.1}, "mean_interband_ε2_from_800_to_2500_nm": 41}, "ground_state": {"method": "r²SCAN", "program": "dft", "energy_above_hull_meV_per_atom": 86, "magnetic_order": "none"}, "notes_on_the_results": {"notes": ["The free electrons' plasma energy is 5.05 eV (5.2 along a, 5.1 along b and 4.9 along c). With the transitions between bands, the lowest plasmon lies at 7.68 eV, where the mean ε₁ rises through zero and ε₂, with the free electrons' part, is 1.5. By axis, the lowest plasmons are: 7.50 eV along a, none under 8 eV along b and 7.53 eV along c.", "The mean ε₂ of the transitions between bands is already over 1 at 0.3 eV, the lowest energy that is looked at, so no onset is given. A clear window, in which it stays under 1 just above the plasmon, is looked for only where the plasmon lies under 5 eV.", "At 633 nm, by axis, ε is −16 + 5.9i along a, −15 + 11i along b and −14 + 10i along c. Depending on the polarisation, it reflects 85% along a, 75% along b and 75% along c, a contrast of 10 points.", "Between 0.5 and 5 eV, a small sphere of it in water absorbs with its most prominent peak at 3.56 eV, where its cross-section for each volume is 111 μm² per μm³ and ε is −3.3 + 2.3i for the polarisation that absorbs most. The sphere's plasmon needs ε₁ near −3.5 and a small ε₂.", "From 7.51 eV to 8 eV, the highest that is looked at, ε₁ is negative for one polarisation and positive for another. But to count as hyperbolic it has to be larger in size than ε₂ in both, and no such range is 0.05 eV wide. Within that stretch it comes nearest at 7.77 eV, where ε is 0.25 + 1.5i along a, −0.21 + 1.3i along b and 0.18 + 1.7i along c."]}, "run_times": {"this_property": ["r²SCAN single point with independent-particle optics (10 atoms, 245 k-points, 160 bands, k·p interpolation between the k-points): 4.3 min on 4 vCPUs (Intel Xeon)."]}}